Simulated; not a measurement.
{"step": "Al(C2H5)3Br* → Al(C2H5)3* + Br*", "face": "Al₃Ti(110)", "about": "Part of a network of reactions for the thermal atomic layer deposition of Al3Ti on itself. The slab was cut from the crystal at rev-vdW-DF2's lattice (a = 3.833, c = 8.610 Å), and is 8.1 Å thick, with its lowest 57% of atoms held and Al outermost. In rev-vdW-DF2 it had the lowest surface energy of 23 endings of 9 low-index faces that aren't polar, each in its smallest cell, at chemical potentials midway between those of the film's equilibria with its two neighbouring solids. In rev-vdW-DF2's tests of this slab with Cl, CO and an adatom, a finer k-mesh than the energies' moved an energy of adsorption by up to 0.03 eV (1.9%), a wider cell (where the site was the same) by 0.007 eV (0.5%), and more held layers by 0.07 eV (4.5%), where the percentages are of those energies' mean size.", "method": "Plane-wave PAW DFT in our DFT code. rev-vdW-DF2 made the structures and vibrations, from starts that learned potentials proposed, and r²SCAN+rVV10, optB88-vdW and RPBE are single points on those structures. optB88-vdW is close kin to rev-vdW-DF2, so their agreement shows little, and RPBE has no dispersion, so it binds large fragments too weakly. A star marks what is adsorbed. Each fragment is alone in its cell on a clean face, where a film that grows is crowded and rough. Energies are electronic, with no zero-point energy unless they say so. The slab is Al66Ti18, with its lowest 48 atoms held, in a cell of 1.40 nm² by 27.5 Å, with a dipole correction. Its k-mesh is 2×2 shifted for structures and 3×3 shifted for energies, which are extrapolated from a Gaussian smearing of 0.2 eV. Each energy had a search for lower electronic states. rev-vdW-DF2's also tested for a magnet, and the other methods have spin only where it found one. Wavenumbers are with the slab held still, so by the reduced mass the stretch of a bond to one of its atoms is too low, by up to about half where that atom is much the lighter. Reactants and products are each at their lowest found, and apart, from runs that aren't among those timed here. For a metal complex that any cycle doses, a whole silane, H2, O2, O3 and N2O, that is only among the forms in which it lands from the gas. Atoms count as bonded within 1.22 times the sum of their covalent radii plus 0.1 Å, and hollows of different stacking aren't told apart.", "search": "The learned potential PET-MAD began 18 scans and 40 guesses with the bonds half made, and refined the lowest, which it also tried at 24 other places. Another learned potential climbed from 32 copies of the lowest tops. DFT tried 2 of the lowest paths, and a lower one may exist. Moves between sites and conformers are taken to be faster than the step. One calculator jumped between all these structures, which is the likely cause of any warning on its trajectory's energy.", "known_errors": ["Against 15 barriers of small molecules on Ru, Rh, Ir and NiAl, derived from measurements (three are those of functionals that match molecular beams, one of them RPBE), the mean absolute error was 0.41 eV (46% of the mean size) in rev-vdW-DF2, 0.50 (55%) in r²SCAN+rVV10, 0.35 (39%) in optB88-vdW and 0.16 (18%) in RPBE. On average rev-vdW-DF2 put the 7 from the gas 0.56 eV (77%) too low, the 5 splittings on the surface 0.29 eV (31%) too low and the 3 recombinations 0.28 eV (22%) too high. In rev-vdW-DF2, 29 differences between them of over 0.2 eV (0.87 on average) were 58% off, and 86% had the right sign. So rev-vdW-DF2 missed our pass mark (0.2 eV and 25%, with differences under 50% off and 85% right in sign). RPBE met it. Trends between faces are barely tested. No measured case had a halogen, a precursor or a large ligand, or was on Mo or a silicide.", "In all 26 whole reactions that were checked against tabulated enthalpies (of metal halides, carbonyls and RuO₄), all four methods put the way from the gaseous precursor to the film too far uphill, by a mean 1.6 to 1.9 eV a molecule (47% to 57% of the mean size). Their spread doesn't show this error, and how it's shared among the steps is unknown.", "A random 162 steps were searched again on PET-MAD alone, about three times as hard and from another seed. In rev-vdW-DF2 its top was over 0.1 eV lower (about 14% of a typical barrier) in 24, and that much higher in 11. Only 10 of the lower ones were converged saddles that lead to the products, and those were at most 0.5 eV lower.", "As a test of the program alone, VASP made r²SCAN+rVV10 single points on the same structures for 1099 steps of smaller fragments without spin. Its barriers differed from our DFT code's by a mean 0.004 eV (0.6% of their mean size), and by at most 0.03."], "outcome": "The top is a saddle that was converged on DFT's forces, with a negative curvature along its mode. DFT relaxations from its two sides gave the structures before and after it. Those could stop at 0.05 eV/Å, so either may be a shelf and no true minimum.", "top_above_the_reactants_eV": {"rev-vdW-DF2": 0.35, "r²SCAN+rVV10": 0.42, "optB88-vdW": 0.34, "RPBE": 0.33, "range": "0.09 eV, 25% of their mean size (0.08 eV without RPBE)"}, "rates": {"about": "By transition-state theory, at kT/h over the highest in free energy of the top and the two sides, with no tunnelling, diffusion or count of equivalent paths. Where two fragments meet, a constant is per site, and is to be multiplied by both coverages. The adsorbate's atoms vibrate harmonically on a rigid slab, with imaginary modes and those under 50 cm⁻¹ raised to that, which understates the entropy of what is loosely bound.", "°C": [200, 300, 400], "forward": {"rev-vdW-DF2_zero_point_change_to_the_top_eV": 0.0, "rev-vdW-DF2_prefactor_over_the_top_at_300_°C_per_s": "9.6e+12", "log10_rate_constant_per_s": {"rev-vdW-DF2": [9.2, 9.9, 10.4], "r²SCAN+rVV10": [8.5, 9.3, 9.9], "optB88-vdW": [9.3, 10.0, 10.5], "RPBE": [9.4, 10.1, 10.5], "range": [0.9, 0.8, 0.6], "range_without_RPBE": [0.8, 0.7, 0.6]}}}, "in_rev-vdW-DF2": {"apart": {"Al(C2H5)3Br*": "Br to 1 Al", "Br*": "Br to 2 Al"}, "along_the_path": {"before": {"eV_against_the_top_on_the_structures_mesh": -0.22, "parting_Al1–Br2_Å": 2.65, "bonded": "Br to 1 Al"}, "top": {"eV_against_the_top_on_the_structures_mesh": 0.0, "parting_Al1–Br2_Å": 3.27, "bonded": "Br to 2 Al"}, "after": {"eV_against_the_top_on_the_structures_mesh": -0.04, "parting_Al1–Br2_Å": 3.88, "bonded": "Br to 2 Al"}}, "at_the_top": {"bonds_to_the_slab_Å": {"Br2–Al(s)": [2.5, 2.85]}, "own_bonds_Å": {"Al1–C3": 1.98, "C3–C6": 1.54, "Al1–C10": 1.98, "C10–C13": 1.54, "Al1–C17": 2.01, "C17–C20": 1.53}, "bader_charge_e": -0.86, "bader_charges_e": {"Al1": 2.21, "Br2": -0.78, "C3": -0.66, "C6": 0.03, "C10": -0.67, "C13": 0.03, "C17": -0.65, "C20": 0.03}, "work_function_eV": {"clean": 4.3, "with_it": 4.38}, "largest_move_of_a_slab_atom_Å": 0.09, "wavenumbers_cm-1": "43i 28 31 34 40 47 52 61 73 87 104 116 120 139 154 179 199 203 242 270 311 468 536 595 613 626 671 884 889 891 904 931 935 976 978 982 1104 1171 1174 1196 1211 1212 1354 1361 1363 1379 1391 1392 1436 1438 1441 1446 1453 1456 2817 2886 2889 2895 2899 2906 2914 2932 2950 2955 2957 2964 2970 2971 2991", "structure_Å": "Al1 0.00 0.00 3.76; Br2 2.00 2.14 2.31; C3 -0.48 1.61 4.80; H4 0.42 2.10 5.21; H5 -1.04 1.25 5.69; C6 -1.35 2.64 4.05; H7 -1.68 3.46 4.70; H8 -0.79 3.09 3.21; H9 -2.25 2.18 3.62; C10 1.58 -1.17 3.99; H11 2.08 -0.91 4.95; H12 2.32 -0.90 3.21; C13 1.29 -2.68 3.93; H14 0.86 -2.97 2.96; H15 0.57 -2.99 4.70; H16 2.20 -3.29 4.07; C17 -1.56 -0.79 2.77; H18 -1.22 -1.77 2.37; H19 -1.78 -0.14 1.91; C20 -2.82 -0.98 3.63; H21 -2.64 -1.65 4.49; H22 -3.18 -0.02 4.04; H23 -3.66 -1.42 3.06; Al(s) 0.91 2.38 0.07; Al(s) 3.68 2.39 0.02"}}, "notes": ["Al(C2H5)3* has no energy, as it relaxed to Al(C2H5)* + 2 C2H5*."], "run_times": ["a search for a fragment's poses with the learned potential PET-MAD (107 atoms): 565 s on 16 vCPUs (AMD EPYC).", "a search for a step's saddles with the learned potential PET-MAD (107 atoms): 1,602 s on 16 vCPUs (AMD EPYC).", "rev-vdW-DF2 search for a saddle and its ends in our DFT code, with the learned potential PET-MAD choosing the steps, 2 runs (107 atoms): 203 to 1,567 s each on 16 vCPUs (AMD EPYC).", "rev-vdW-DF2 relaxation of a slab in our DFT code (84 atoms): 22 s on 16 vCPUs (AMD EPYC).", "rev-vdW-DF2 single point on a slab in our DFT code, with a search for lower electronic states, 3 runs (84 to 107 atoms): 15 to 220 s each on 16 vCPUs (AMD EPYC).", "r²SCAN+rVV10 single point on a slab in our DFT code, with a search for lower electronic states, 2 runs (84 to 107 atoms): 85 to 99 s each on 16 vCPUs (AMD EPYC).", "optB88-vdW single point on a slab in our DFT code, with a search for lower electronic states, 2 runs (84 to 107 atoms): 29 to 43 s each on 16 vCPUs (AMD EPYC).", "RPBE single point on a slab in our DFT code, with a search for lower electronic states, 2 runs (84 to 107 atoms): 21 to 30 s each on 16 vCPUs (AMD EPYC).", "searches for saddles and their ends with a learned potential, and not DFT (107 atoms): 21 s on one shared H100.", "rev-vdW-DF2 force constants of an adsorbate by finite differences in our DFT code, 4 runs (107 atoms): 429 to 510 s each on 16 vCPUs (AMD EPYC)."]}